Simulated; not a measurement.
{"formula": "AgCuAl2Se4", "space_group": "I-42m", "property": "point defect", "of": {"defect": "Ag vacancy"}, "method": {"name": "HSE06 supercell at one k-point, with the atoms held where r²SCAN left them after a search in PBEsol, and corrected for its size", "program": "VASP 6.6.1, with our DFT code for the band gap and the permittivities, and pydefect 0.10.1 for the correction", "known_error": "This sort of defect wasn't checked systematically, but donors' levels deeper than 0.1 eV were 0.3 eV from measured ones on average, and anion vacancies' 0.5 eV."}, "notes": ["Charges from +1 to −1 were calculated, in a supercell of 48 atoms whose images lie 10.6 Å apart. There, at one mean-value k-point, away from Γ, VASP relaxed six defect structures with PBEsol, and then, with r²SCAN, the best at each charge that the defect held. A relaxation stops, often at its first step in the second functional, once it is predicted to gain under 4 meV more in the first or 8 meV in the second, and that gain is counted. One that runs out of steps may have up to 50 meV left. The size correction (after Kumagai and Oba) uses a static permittivity of 8.3 to 8.9 by axis.", "A shallow level's depth isn't the hybrid's own, since the model takes its mass and permittivity from the study in r²SCAN.", "The remaining notes are on the crystal's structure and ground state.", "r²SCAN puts Cu's and Ag's filled d levels too high, so such a compound's gap is typically 0.6 to 1.1 eV too narrow, and can close."], "caution": "Some of these results are doubtful; see the notes after them.", "structure": {"cell": {"a": 5.595, "c": 11.775}, "sites": [["Ag", "2a", 0, 0, 0], ["Cu", "2b", 0, 0, 0.5], ["Al", "4d", 0, 0.5, 0.25], ["Se", "8i", 0.2346, 0.2346, 0.368]], "relaxed_in": "r²SCAN", "starting_structure": "a calculated one from the Alexandria database"}, "values": {"host_band_gap_eV": 1.75, "stable_charges": [0, -1], "transition_levels": [{"charges": "0/-1", "above_valence_band_eV": 0.14, "below_conduction_band_eV": 1.6, "kind": "shallow acceptor"}]}, "ground_state": {"method": "r²SCAN", "program": "our DFT code", "energy_above_hull_meV_per_atom": 34, "magnetic_order": "none"}, "notes_on_the_results": {"notes": ["VASP then ran HSE06 on two of the defect's structures and on the perfect cell, with the atoms held. Those are the states that were stable in r²SCAN or might become so, and the hybrid hasn't tested any other charge. The valence-band top is the perfect cell's highest level, moved by r²SCAN's step from its k-point to the true top, and the gap of 1.7 eV is HSE06's by our DFT code.", "As the Fermi level rises through the gap, the defect's charge goes from 0 to −1. (0/−1) is shallow: no deeper state of its hole was found, and a hydrogen-like model with a calculated band mass of 0.78 free-electron masses binds it by roughly 0.14 eV. No positive state was found to be stable in the gap.", "Counting from the valence-band top, the study from r²SCAN's energies, in the same gap, has (0/−1) shallow, about 0.14 eV from the valence-band top by a hydrogen-like model.", "At a charge of −1, its 4 nearest Se (at first 2.61 Å away) move about 0.2 Å inwards.", "In HSE06 some of the charge is in a band at a charge of 0, so that state is left out.", "These further numbers aren't settled. A state at a charge of 0 isn't counted, since some of the charge is in a band. If it is counted, then by HSE06's own states, at 0 and −1, (0/−1) lies 0.21 eV above the valence-band top. The energy of so spread a hole depends on the cell. At its one k-point, the perfect crystal's highest filled level lies 0.08 eV below the valence-band top, and the hole gains up to 0.12 eV by exchange with itself."]}, "run_times": {"this_property": ["Our DFT code, r²SCAN single point (8 atoms, 75 k-points): 11 s on 4 vCPUs (Intel Xeon Platinum 8488C).", "Our DFT code, HSE06 single point (8 atoms, 75 k-points): 35 s on 16 vCPUs (Intel Xeon).", "Our DFT code, r²SCAN single point with band energies (8 atoms, 147 k-points, bands at 4 k-points): 12 s on 4 vCPUs (Intel Xeon).", "Our DFT code, r²SCAN DFPT Γ-point phonons, permittivity and Born charges with their ground state (8 atoms, 147 k-points, 8×8×8 k-mesh for the density and further k-points of its own for the field's response): 3.2 min on 4 vCPUs (Intel Xeon 6975P-C).", "pydefect, finite-size charge corrections, 6 runs: 2 to 4 s each on 4 vCPUs (Intel Xeon), summing to 16 s.", "Its runs, timed or not, include those on the perfect crystal, and the semilocal search for the defect's structures."]}}